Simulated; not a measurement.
{"formula": "ScInTe3", "space_group": "Cmc2_1", "property": "Seebeck coefficient against doping and temperature", "of": {"carriers": "electrons"}, "method": {"name": "Boltzmann equation at a constant relaxation time, on r²SCAN's bands with spin–orbit coupling and without rVV10", "program": "The DFT code and BoltzTraP2 26.3.1", "known_error": "In our tests on 18 doped crystals with gaps under 1 eV in r²SCAN, it missed 76 measured coefficients by 24 μV/K in the median, and nine in ten by under 100. Our checks add no k-points between the lines that a note describes, so a value can occasionally be off by several times what they show, above all where many bands cross near an edge, as in a supercell."}, "notes": ["The undoped values hang on the gap, and the coefficient above all on the assumption that electrons and holes have the same relaxation time. At 300 K they hold only for a perfect crystal, since a real one's defects can outnumber so few carriers.", "Each mass is that of one parabolic band with as many electrons and the same conductivity or Seebeck coefficient. Those are of the electrons alone, and count the undoped crystal's own among them.", "While one sign of carrier conducts, the coefficient depends on how the relaxation time changes with energy, and not on its length. The second set of values has scattering in proportion to the density of states, which in doped crystals missed measurements by more, nearly always falling short, and sometimes had the wrong sign.", "The highest power factor is sought among the dopings of 10¹⁷ to 10²¹ per cm³ that give the coefficient the carriers' own sign, and leave the Fermi level within 0.5 eV of the gap.", "Doping only moves the Fermi level in the static crystal's bands, which is crude at 10²¹ per cm³. Phonon drag and polarons are left out, and whether the crystal can be so doped or so heated isn't calculated.", "The remaining notes are on the crystal's structure and ground state.", "Without spin–orbit coupling, a narrow gap in r²SCAN+rVV10 of a compound of Sb, Te, Hg or Tl can be too wide as well as too narrow.", "With spin–orbit coupling a gap in r²SCAN+rVV10 is usually too narrow, so it needn't be nearer the real one than the gap without."], "caution": "Some of these results are doubtful; see the notes after them.", "structure": {"cell": {"a": 4.281, "b": 21.829, "c": 7.065}, "sites": [["Sc", "4a", 0, 0.1675, 0], ["In", "4a", 0, 0.3809, 0.0804], ["Te", "4a", 0, 0.0582, 0.7542], ["Te", "4a", 0, 0.2683, 0.2816], ["Te", "4a", 0, 0.3964, 0.695]], "relaxed_in": "r²SCAN+rVV10", "starting_structure": "a calculated one from the Alexandria database"}, "values": {"net_doping_per_cm3": [1e+18, 1e+19, 1e+20, 1e+21], "seebeck_coefficient_microvolt_per_K": {"300 K": [-553, -355, -160, -35], "600 K": [-406, -421, -228, -67], "900 K": [-42, -300, -269, -95]}, "seebeck_coefficient_with_scattering_by_density_of_states_microvolt_per_K": {"300 K": [-535, -337, -142, -9], "600 K": [52, -373, -194, -24], "900 K": [208, -5, -219, -44]}, "seebeck_coefficient_by_axis_microvolt_per_K": {"a": {"300 K": [-554, -356, -162, -48], "600 K": [-286, -430, -242, -87], "900 K": [72, -235, -289, -119]}, "b": {"300 K": [null, null, null, 18], "600 K": [586, null, null, -93], "900 K": [404, 444, -135, -216]}, "c": {"300 K": [-553, -354, -159, -30], "600 K": [-530, -420, -224, -59], "900 K": [-242, -380, -264, -84]}}, "conductivity_over_relaxation_time_1e18_per_ohm_m_s": {"300 K": [0.051, 0.51, 5.0, 37], "600 K": [0.066, 0.46, 4.5, 34], "900 K": [0.41, 0.56, 3.9, 30]}, "conductivity_over_relaxation_time_by_axis_1e18_per_ohm_m_s": {"a": {"300 K": [0.032, 0.32, 3.1, 29], "600 K": [0.049, 0.3, 3.0, 27], "900 K": [0.39, 0.44, 2.8, 25]}, "b": {"300 K": [null, null, null, 0.32], "600 K": [0.011, null, null, 0.31], "900 K": [0.19, 0.088, 0.038, 0.36]}, "c": {"300 K": [0.12, 1.2, 12, 81], "600 K": [0.14, 1.1, 11, 75], "900 K": [0.65, 1.2, 9.0, 65]}}, "undoped_seebeck_coefficient_microvolt_per_K": {"300 K": 76, "600 K": 0, "900 K": 1}, "undoped_seebeck_coefficient_with_scattering_by_density_of_states_microvolt_per_K": {"300 K": 737, "600 K": 344, "900 K": 222}, "undoped_seebeck_coefficient_by_axis_microvolt_per_K": {"a": {"300 K": 404, "600 K": 172, "900 K": 111}, "b": {"300 K": 931, "600 K": 528, "900 K": 396}, "c": {"300 K": -587, "600 K": -324, "900 K": -206}}, "undoped_conductivity_over_relaxation_time_1e18_per_ohm_m_s": {"300 K": 0.00016, "600 K": 0.049, "900 K": 0.41}, "undoped_conductivity_over_relaxation_time_by_axis_1e18_per_ohm_m_s": {"a": {"300 K": 0.00016, "600 K": 0.047, "900 K": 0.4}, "b": {"300 K": 0.0001, "600 K": 0.028, "900 K": 0.22}, "c": {"300 K": 0.00021, "600 K": 0.071, "900 K": 0.63}}, "undoped_carriers_of_each_sign_per_cm3": {"300 K": 1300000000000000.0, "600 K": 4.7e+17, "900 K": 4.6e+18}, "fermi_level_above_the_conduction_band_bottom_eV": {"300 K": [-0.11, -0.05, 0.03, 0.22], "600 K": [-0.26, -0.15, -0.01, 0.21], "900 K": [-0.32, -0.25, -0.07, 0.18]}, "conductivity_mass_in_electron_masses": {"300 K": [0.56, 0.56, 0.56, 0.77], "600 K": [0.61, 0.61, 0.62, 0.83], "900 K": [0.7, 0.7, 0.72, 0.93]}, "seebeck_mass_in_electron_masses": {"300 K": [1.6, 1.6, 1.4, 1.2], "600 K": [1.4, 1.4, 1.3, 1.1], "900 K": [1.3, 1.3, 1.3, 1.1]}, "highest_power_factor_over_relaxation_time_1e10_W_per_m_K2_s": {"300 K": 13, "600 K": 26, "900 K": 37}, "doping_at_that_power_factor_per_cm3": {"300 K": 9e+19, "600 K": 2e+20, "900 K": 3e+20}, "seebeck_coefficient_at_that_power_factor_microvolt_per_K": {"300 K": -166, "600 K": -166, "900 K": -172}, "gap_of_these_bands_eV": 0.5}, "ground_state": {"method": "r²SCAN+rVV10", "program": "dft", "energy_above_hull_meV_per_atom": 18, "magnetic_order": "none"}, "notes_on_the_results": {"notes": ["The undoped crystal's own electrons and holes change the coefficient by 10 μV/K or more up to 10¹⁸ per cm³ at 600 K and up to 10¹⁹ at 900 K, and the second set's often at heavier doping and lower temperature too. Those values hang on the gap, and on giving electrons and holes the same relaxation time. r²SCAN usually makes a gap too narrow. HSE06 gives these bands a gap of 0.86 eV.", "The bands have a gap of 0.50 eV, against a gap of 0.76 eV without spin–orbit coupling.", "Within 0.3 eV of their bottom, the conduction bands have minima at the zone-boundary point k = (0.5, 0.5, 0.5) (one valley, shared by 2 bands) and at Γ (one valley, 0.11 eV higher). Here k is in the reciprocal axes of the conventional cell. Valleys with a barrier of under 15 meV between them count as one. Where two bands cross, the interpolation can make the crossing look like a valley.", "The sums count the calculated bands' states within 1.2 eV of the band edges, with BoltzTraP2's limit on the Fermi function's argument (fd._FD_XMAX) set to 60. For the second set, our script finds the mean squared velocity at each energy in bins of 0.005 meV, on up to eight randomly shifted k-meshes.", "BoltzTraP2 interpolated the bands from 764 k-points that symmetry leaves distinct, and misses further points near the edges by about 1 meV. The crystal's lattice planes lie up to 10.9 Å apart, so each k-point near a band edge was put on a line of 16 across the zone, at right angles to those planes. As a check, the sums were repeated with lines of half as many, and with a Fourier series that is smoother from one line to the next, each time with other random shifts. That changes the given tables of Seebeck coefficients and conductivities by 5% or less, with a coefficient's size taken as at least 86 μV/K and at most 500. Any that it changes by over 5%, or doesn't give, is null, as is an axis's coefficient wherever its conductivity is. So is any mass or power factor that rests on one, or itself changes by over 10%, or whose best doping isn't settled.", "The values without an axis are for grains of all orientations side by side. It can conduct under 5% as well along b as it does at best, so the coefficient there is of little use, and a few carriers of the other sign can set it."]}, "run_times": {"this_property": ["r²SCAN single point, 2 runs (10 atoms): 9 s (36 k-points) and 17 s (120 k-points) on 4 vCPUs (AMD EPYC 9R45).", "r²SCAN single point with band energies (10 atoms, 60 k-points, bands at 103 k-points): 14 s on 16 vCPUs (AMD EPYC).", "r²SCAN single point with band energies (10 atoms, 60 k-points, bands at 16 k-points): 17 s on 4 vCPUs (AMD EPYC 9R45).", "r²SCAN+SOC single point with band energies, 6 runs (10 atoms, 60 k-points): from 36 s (bands at 34 k-points) to 5.3 min (bands at 185 k-points) on 16 vCPUs, summing to 13 min.", "BoltzTraP2, band interpolation and Boltzmann transport, 3 runs (10 atoms, 22 bands): from 13 s (401 irreducible k-points) to 17 s (764 irreducible k-points) on 4 vCPUs (AMD EPYC), summing to 47 s.", "BoltzTraP2, band interpolation and search for valleys (10 atoms, 22 bands, 216 irreducible k-points): 3 s on 4 vCPUs (AMD EPYC).", "Together these used 3.6 vCPU-hours."]}}